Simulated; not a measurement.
{"material": "amorphous SiO₂/largely crystalline HfO₂ with an oxide layer of 50% Gd and 50% Sm", "family": "dipole layers between amorphous silica and largely crystalline hafnia", "design": {"dopant": "Sm", "codopant": "Gd", "share": 50}, "added_cations_1e14_per_cm2": {"Gd": 3.63, "Sm": 3.63}, "method": "Learned potentials made this structure. NEP89 quenched the two films, and PET-MAD relaxed them, and then, with every mass set to 25 u, melted the middle of the stack at 5000 K, held it at 3200 K for 4.5 ps, cooled it to 1400 K in 9 ps and then to 100 K, and relaxed it. r²SCAN in VASP at 420 eV (PAW, Γ point, dipole correction) then relaxed it for up to 12 steps, towards 0.12 eV/Å. Atoms tagged 0 stayed where the potentials put them, and those tagged 2 moved as one body. A threshold shift is the vacuum step of a blank, which is the same stack with a layer of HfO₂, less this stack's. The learned potential is poor for open 4f shells, so it melted Y in place of Gd, and only the DFT relaxation tells the two apart. There Gd is trivalent, with its 4f electrons held in the core, so their levels are left out of the gap. The learned potential is poor for open 4f shells, so it melted Y in place of Sm, and only the DFT relaxation tells the two apart. There Sm is trivalent, with its 4f electrons held in the core, so their levels are left out of the gap. Our DFT code has no PAW file of Eu, Gd or Yb with 4f in the core, so VASP calculated these cells. The undoped ones are our DFT code's.", "check_against_measurements": "This method missed its check: for six elements, differences between mean shifts were 0.32 V off, where 0.25 was allowed and predicting no change gives 0.44. That supports a large change's direction, and not its size. The other quantities are unchecked. Measured with Gd alone, in other stacks: about −0.35 V from a cap of unknown dose, though +0.11 V without the gate's silicon overlayer (Caraveo-Frescas et al., Applied Physics Letters, 2012). No measured shift was compared for Sm.", "limits": "There is no silicon channel, gate metal or fixed charge, and the layer was put at the interface by hand. The potentials have no explicit long-range electrostatics. PET-MAD's energies favour large dipoles more than r²SCAN's do, so it probably exaggerates differences between layers. The slab's free faces can set its gap. The melt's height is fixed by an assumed volume for each oxide, which the added thickness mostly repeats.", "note": "This is one small glass. Its step scatters from glass to glass by 0.6 to 1.2 V, depending on the layer, so only the mean of many is a prediction. A state's shares are of its weight inside VASP's PAW spheres, and another division would give other shares.", "caution": "Some of these results are doubtful; see the notes after them.", "zero_of_the_shifts": "The blank only adds HfO₂ to HfO₂, which should shift nothing, yet its vacuum step lies 0.26 ± 0.05 V from that of the stack with no layer, for an unknown cause. So the zero of these shifts is unsure by about that much, and those from the blank were mostly more negative than the measured ones.", "threshold_shift_of_all_cells_V": {"mean": -0.564, "standard_error": 0.083, "cells": 127, "mean_from_the_stack_with_no_layer": -0.296}, "r2SCAN": {"vacuum_step_hafnia_less_silica_eV": -2.16, "slab_gap_eV": 3.867, "highest_filled_state_shares": {"O": 0.97, "Si": 0.01, "Hf": 0.0, "Sm": 0.02, "Gd": 0.0}, "lowest_empty_state_shares": {"O": 0.15, "Si": 0.0, "Hf": 0.83, "Sm": 0.0, "Gd": 0.02}, "threshold_shift_V": 0.335, "largest_force_left_eV_per_angstrom": 0.499, "dopants": {"Gd": {"effective_coordination_number": 5.35, "oxygen_bond_angstrom": 2.313, "share_of_its_oxygens_on_Si": 0.37, "share_of_its_oxygens_on_Hf": 0.47}, "Sm": {"effective_coordination_number": 4.55, "oxygen_bond_angstrom": 2.313, "share_of_its_oxygens_on_Si": 0.67, "share_of_its_oxygens_on_Hf": 0.27}}, "Si_O_Si_bridges": 41, "oxygens_on_one_Si": 14, "O_O_bonds": 0}, "structure_from_the_learned_potentials": {"cell_angstrom": [10.5, 10.5, 29.0], "elements": "O Si O O O O O O Si Si O O O Si O O O Si O O Si O O O Si Si O Si Si Si Si O O O O O O Si Si O Si O Si O O O O O Si Si O O O Si O O O Si O O Si O Si O O Si Si O O O O O Hf O O O Hf O O O O O O O O O Hf O Hf O O O O O O O Hf O O O O O Hf O Hf O O O Hf O Hf Hf Hf O O O Hf O Hf Hf O O O Hf Hf O Hf O Hf O O Hf O O O Hf O Hf Hf Hf O Hf O O O O Sm O O O Gd Sm O O O O O O Gd Gd Sm Sm Gd O", "tags": "11000011000111110101000110110001100010001001010111000100100101010110100021211122221122221212212211122111121222221212111121122122212211111212211111111111111111111111", "positions_angstrom": [[10.376, 3.867, 11.926], [0.892, 1.055, 9.232], [7.84, 9.416, 5.603], [8.157, 5.403, 7.392], [1.144, 0.239, 5.85], [3.814, 4.537, 5.59], [7.147, 9.186, 10.428], [6.6, 0.988, 9.71], [5.002, 1.686, 6.125], [2.759, 5.348, 6.553], [5.724, 2.92, 5.379], [1.389, 2.049, 12.571], [2.458, 8.543, 11.399], [3.196, 9.859, 10.925], [7.865, 5.048, 12.018], [6.283, 4.938, 14.327], [7.448, 3.324, 8.901], [9.394, 5.158, 11.401], [1.737, 1.59, 7.972], [4.878, 8.742, 14.289], [8.158, 5.497, 5.765], [0.932, 2.723, 5.652], [3.029, 6.828, 5.971], [9.262, 4.988, 9.782], [7.806, 9.626, 11.912], [9.995, 9.21, 8.655], [9.928, 8.621, 10.107], [1.295, 3.119, 11.365], [6.322, 9.556, 6.169], [4.019, 7.942, 6.587], [8.679, 4.283, 8.443], [4.868, 5.491, 10.042], [8.414, 8.376, 12.762], [1.177, 5.092, 6.452], [6.14, 9.698, 7.787], [0.122, 8.522, 5.607], [0.538, 8.503, 14.308], [4.744, 5.787, 8.449], [5.435, 4.437, 5.834], [9.903, 0.354, 8.705], [6.754, 4.234, 12.92], [5.652, 0.36, 5.509], [0.051, 3.935, 6.23], [4.892, 2.933, 9.867], [9.838, 3.474, 7.624], [4.534, 9.779, 9.966], [8.956, 8.503, 7.643], [1.994, 0.268, 10.202], [5.079, 10.082, 13.442], [6.145, 2.354, 9.017], [4.578, 7.365, 8.024], [5.369, 8.294, 5.755], [9.338, 4.465, 5.276], [0.829, 9.486, 15.598], [8.583, 6.984, 5.365], [2.973, 9.179, 6.496], [0.634, 2.428, 10.064], [1.333, 9.26, 6.454], [5.412, 1.902, 7.671], [2.761, 3.886, 11.154], [9.041, 8.372, 6.021], [7.013, 0.548, 17.897], [1.845, 1.586, 6.352], [9.799, 9.535, 16.232], [5.596, 4.886, 7.396], [4.388, 4.11, 10.823], [6.091, 9.964, 9.44], [3.397, 1.702, 5.942], [8.983, 0.256, 12.072], [3.217, 5.222, 8.136], [0.969, 8.95, 8.01], [6.674, 5.241, 5.135], [6.357, 7.773, 23.438], [1.121, 2.634, 19.836], [10.313, 6.035, 23.812], [1.252, 9.275, 19.567], [8.382, 9.532, 17.758], [7.342, 8.888, 16.104], [2.255, 9.531, 23.859], [5.06, 9.522, 23.808], [2.574, 4.276, 22.035], [10.354, 4.287, 21.848], [3.986, 7.601, 18.108], [6.552, 2.849, 19.518], [2.256, 6.025, 23.853], [7.83, 0.777, 22.047], [6.356, 0.774, 23.435], [7.502, 9.527, 23.865], [10.405, 4.283, 19.612], [10.36, 0.778, 21.852], [10.025, 3.164, 15.093], [10.306, 2.538, 23.802], [2.579, 0.776, 22.044], [6.646, 5.94, 16.811], [5.11, 7.768, 21.85], [7.832, 7.781, 22.054], [2.949, 9.534, 18.284], [2.824, 3.623, 14.768], [6.806, 8.187, 18.644], [5.103, 4.273, 21.842], [2.25, 2.53, 23.854], [6.844, 2.778, 16.617], [5.582, 1.083, 16.5], [9.234, 9.541, 20.096], [2.725, 2.68, 18.502], [10.362, 7.792, 21.859], [1.434, 4.2, 17.824], [7.826, 4.282, 22.042], [3.694, 6.025, 22.325], [7.497, 2.527, 23.854], [8.944, 6.031, 22.338], [1.106, 4.279, 23.432], [2.808, 5.931, 18.26], [5.109, 0.769, 21.847], [4.129, 4.396, 18.136], [5.059, 6.018, 23.804], [5.206, 7.712, 19.79], [9.171, 2.61, 20.143], [10.411, 7.794, 19.795], [7.817, 6.248, 18.393], [5.055, 2.526, 23.801], [1.836, 8.876, 16.731], [3.999, 9.32, 20.088], [1.112, 7.781, 23.442], [1.106, 0.78, 23.436], [1.13, 6.183, 19.381], [3.695, 9.526, 22.33], [7.502, 6.024, 23.863], [8.939, 2.531, 22.328], [3.883, 6.043, 20.168], [10.312, 9.539, 23.823], [3.69, 2.527, 22.324], [3.802, 2.745, 20.15], [6.427, 5.896, 19.772], [4.022, 2.207, 16.853], [8.01, 2.318, 18.396], [9.526, 0.847, 18.207], [6.352, 4.275, 23.43], [0.281, 0.692, 19.732], [8.948, 9.531, 22.342], [2.58, 7.778, 22.047], [5.262, 4.214, 19.845], [8.888, 4.308, 18.082], [9.179, 6.0, 20.188], [10.232, 6.358, 11.979], [3.812, 0.055, 12.409], [1.006, 4.695, 15.552], [2.038, 0.821, 18.384], [1.29, 0.435, 15.051], [7.662, 2.997, 13.487], [9.643, 1.988, 13.257], [8.947, 7.894, 14.808], [4.583, 9.954, 17.123], [5.003, 0.858, 14.543], [3.013, 5.896, 16.264], [5.312, 4.007, 12.163], [9.598, 5.912, 15.444], [6.479, 10.217, 12.691], [4.563, 4.356, 15.84], [5.392, 8.004, 16.245], [0.344, 8.371, 11.953], [2.804, 1.564, 14.143], [8.143, 4.27, 15.533], [9.3, 7.64, 18.099]]}, "structure_after_r2SCAN": {"cell_angstrom": [10.5, 10.5, 29.0], "elements": "O Si O O O O O O Si Si O O O Si O O O Si O O Si O O O Si Si O Si Si Si Si O O O O O O Si Si O Si O Si O O O O O Si Si O O O Si O O O Si O O Si O Si O O Si Si O O O O O Hf O O O Hf O O O O O O O O O Hf O Hf O O O O O O O Hf O O O O O Hf O Hf O O O Hf O Hf Hf Hf O O O Hf O Hf Hf O O O Hf Hf O Hf O Hf O O Hf O O O Hf O Hf Hf Hf O Hf O O O O Sm O O O Gd Sm O O O O O O Gd Gd Sm Sm Gd O", "tags": "11000011000111110101000110110001100010001001010111000100100101010110100021211122221122221212212211122111121222221212111121122122212211111212211111111111111111111111", "positions_angstrom": [[10.454, 3.927, 11.882], [0.838, 1.089, 9.19], [7.84, 9.416, 5.603], [8.157, 5.403, 7.392], [1.144, 0.239, 5.85], [3.814, 4.537, 5.59], [6.998, 9.118, 10.346], [6.573, 0.974, 9.714], [5.002, 1.686, 6.125], [2.759, 5.348, 6.553], [5.724, 2.92, 5.379], [1.348, 2.009, 12.44], [2.371, 8.62, 11.387], [3.105, 9.913, 10.844], [7.901, 4.99, 11.933], [6.377, 4.952, 14.209], [7.448, 3.324, 8.901], [9.432, 5.18, 11.383], [1.737, 1.59, 7.972], [4.556, 8.968, 13.916], [8.158, 5.497, 5.765], [0.932, 2.723, 5.652], [3.029, 6.828, 5.971], [9.305, 5.032, 9.762], [7.608, 9.541, 11.824], [9.995, 9.21, 8.655], [9.862, 8.521, 10.058], [1.298, 3.128, 11.286], [6.322, 9.556, 6.169], [4.019, 7.942, 6.587], [8.679, 4.283, 8.443], [4.867, 5.5, 10.04], [7.957, 8.193, 12.648], [1.177, 5.092, 6.452], [6.14, 9.698, 7.787], [0.122, 8.522, 5.607], [-0.062, 8.3, 14.364], [4.744, 5.787, 8.449], [5.435, 4.437, 5.834], [9.903, 0.354, 8.705], [6.78, 4.186, 12.828], [5.652, 0.36, 5.509], [0.051, 3.935, 6.23], [4.892, 2.942, 9.841], [9.838, 3.474, 7.624], [4.42, 9.812, 9.854], [8.956, 8.503, 7.643], [1.861, 0.256, 10.156], [4.916, 10.348, 13.192], [6.144, 2.349, 9.013], [4.578, 7.365, 8.024], [5.369, 8.294, 5.755], [9.338, 4.465, 5.276], [0.066, 9.576, 15.39], [8.583, 6.984, 5.365], [2.973, 9.179, 6.496], [0.575, 2.466, 10.005], [1.333, 9.26, 6.454], [5.412, 1.902, 7.671], [2.75, 3.899, 11.076], [9.041, 8.372, 6.021], [6.28, 0.889, 18.045], [1.845, 1.586, 6.352], [9.004, 9.823, 15.863], [5.596, 4.886, 7.396], [4.382, 4.112, 10.794], [5.994, 9.974, 9.393], [3.397, 1.702, 5.942], [8.965, -0.037, 12.04], [3.217, 5.222, 8.136], [0.969, 8.95, 8.01], [6.674, 5.241, 5.135], [5.705, 8.145, 22.995], [0.513, 3.065, 19.307], [9.661, 6.406, 23.368], [0.577, 9.747, 19.3], [7.695, 9.95, 17.548], [6.394, 9.818, 15.96], [1.603, 9.902, 23.415], [4.408, 9.894, 23.364], [1.922, 4.647, 21.591], [9.702, 4.658, 21.405], [3.285, 8.001, 17.774], [5.961, 3.326, 19.408], [1.604, 6.396, 23.409], [7.178, 1.148, 21.604], [5.704, 1.145, 22.991], [6.85, 9.898, 23.421], [9.841, 4.707, 19.178], [9.708, 1.149, 21.408], [10.132, 3.34, 14.735], [9.654, 2.909, 23.359], [1.928, 1.147, 21.6], [6.218, 6.626, 16.32], [4.458, 8.139, 21.406], [7.18, 8.152, 21.61], [2.245, 9.906, 18.006], [2.686, 3.929, 14.254], [6.172, 8.543, 18.334], [4.451, 4.644, 21.399], [1.598, 2.901, 23.41], [6.341, 2.966, 16.42], [5.19, 1.157, 16.316], [8.532, 9.867, 19.648], [2.16, 3.052, 17.955], [9.71, 8.163, 21.415], [0.971, 4.598, 17.312], [7.174, 4.653, 21.598], [3.042, 6.396, 21.882], [6.845, 2.898, 23.41], [8.292, 6.402, 21.894], [0.454, 4.65, 22.988], [2.198, 6.247, 17.685], [4.457, 1.141, 21.404], [3.602, 4.762, 17.638], [4.407, 6.39, 23.36], [4.533, 8.056, 19.388], [8.636, 2.913, 19.789], [9.81, 8.185, 19.358], [7.202, 6.622, 18.045], [4.403, 2.897, 23.357], [1.009, 9.088, 16.631], [3.355, 9.696, 19.711], [0.46, 8.152, 22.998], [0.454, 1.151, 22.993], [0.49, 6.563, 18.884], [3.043, 9.898, 21.887], [6.85, 6.395, 23.419], [8.288, 2.902, 21.885], [3.207, 6.37, 19.718], [9.66, 9.91, 23.379], [3.038, 2.898, 21.88], [3.141, 3.117, 19.666], [5.736, 6.256, 19.302], [3.542, 2.458, 16.433], [7.29, 2.637, 18.254], [8.856, 1.241, 17.793], [5.7, 4.646, 22.987], [-0.35, 1.179, 19.305], [8.296, 9.902, 21.899], [1.928, 8.15, 21.603], [4.557, 4.597, 19.427], [8.276, 4.632, 17.795], [8.565, 6.412, 19.771], [10.25, 6.324, 12.183], [3.687, 0.283, 12.164], [0.774, 5.295, 14.414], [1.382, 1.21, 17.92], [0.596, 0.402, 14.585], [7.641, 2.893, 13.344], [9.646, 1.804, 13.163], [8.147, 7.837, 14.763], [3.732, 10.332, 16.688], [4.799, 1.094, 14.296], [2.738, 6.35, 15.746], [5.305, 3.998, 12.131], [9.208, 5.961, 15.181], [6.373, 10.37, 12.537], [4.368, 4.585, 15.435], [4.635, 8.304, 15.923], [0.206, 8.543, 11.998], [2.521, 1.695, 14.281], [8.174, 4.107, 15.411], [8.628, 8.023, 17.674]]}, "notes_on_the_results": {"known_limit": "Where our DFT code holds a lanthanide's 4f shell in the core, it uses pslibrary's PAW files with an added f projector. That projector was set by agreement with VASP, so a repeat in VASP isn't wholly independent. "}, "run_times": ["melt and quench of 2 cells with the learned potential PET-MAD, 64 runs (164 atoms): 3,923 to 6,856 s each on 4 vCPUs (AMD EPYC).", "r²SCAN relaxation in VASP, 127 runs (164 atoms): 1,276 to 7,498 s each on 16 vCPUs (AMD EPYC, Intel Xeon).", "HSE06 single point in VASP, 4 runs (164 atoms): 1,474 to 2,266 s each on 16 vCPUs (AMD EPYC)."]}